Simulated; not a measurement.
{"formula": "Ti3NbIn2", "space_group": "P4/mmm", "property": "electric field gradients and quadrupole couplings", "method": {"name": "r²SCAN", "program": "dft", "known_error": "In our tests on 74 crystals, 83 quadrupole couplings of various elements lay typically 10% from the measured ones, and within 25% four times in five, though small ones can be far off."}, "notes": ["The gradients are for atoms at rest. Vzz is the tensor's principal value of largest size. A coupling is the size of eQVzz/h, for the isotope's tabulated quadrupole moment Q (Stone, IAEA, INDC(NDS)-0833, 2021). A site's number counts its element's sites in the structure's order.", "Spin–orbit coupling is left out, which can move the gradients at and beside In. In our tests it moved some heavy elements' by next to nothing, and Bi's in Bi₂Se₃ by over half."], "caution": "Some of these results are doubtful; see the notes after them.", "structure": {"cell": {"a": 3.318, "c": 10.114}, "sites": [["Ti", "1a", 0, 0, 0], ["Ti", "2g", 0, 0, 0.3533], ["Nb", "1d", 0.5, 0.5, 0.5], ["In", "2h", 0.5, 0.5, 0.1787]], "relaxed_in": "r²SCAN", "starting_structure": "a calculated one from the Alexandria database"}, "values": {"sites": {"Ti1": {"Vzz_1e21_V_per_m2": 0.18, "asymmetry": 0.0, "isotope": "49Ti", "quadrupole_coupling_size_MHz": 1.05, "highest_NQR_line_MHz": 0.226}, "Ti2": {"Vzz_1e21_V_per_m2": 1.82, "asymmetry": 0.0, "isotope": "49Ti", "quadrupole_coupling_size_MHz": 10.8, "highest_NQR_line_MHz": 2.32}, "Nb": {"Vzz_1e21_V_per_m2": 9.13, "asymmetry": 0.0, "isotope": "93Nb", "quadrupole_coupling_size_MHz": 70.7, "highest_NQR_line_MHz": 11.8}, "In": {"Vzz_1e21_V_per_m2": -8.07, "asymmetry": 0.0, "Vzz_axis": "along c (towards a neighbouring Nb)", "isotope": "115In", "quadrupole_coupling_size_MHz": 151, "highest_NQR_line_MHz": 25.1}}}, "ground_state": {"method": "r²SCAN", "program": "dft", "energy_above_hull_meV_per_atom": 24, "magnetic_order": "none"}, "notes_on_the_results": {"notes": ["By Löwdin's projections, In's p orbital along the axis of Vzz holds 0.94 electrons, and the two across it 0.81 each on average. These counts move charge from anions to cations, so they compare only between sites with like neighbours, and to about 0.03 electron. In our tests an imbalance of under 0.2 electron followed the gradient poorly.", "At Ti1, Ti2 and Nb, a coarser mesh of k-points may change the gradient by up to a quarter, or by 0.04 × 10²¹ V/m² where it is small.", "The remaining notes are on the crystal's structure and ground state.", "The crystal lies 24 meV per atom above another structure of this formula, one from Alexandria in space group Cmmm."]}, "run_times": {"this_property": ["r²SCAN single point with electric field gradients (6 atoms, 3,528 k-points): 19 s on 16 vCPUs (Intel Xeon).", "r²SCAN single point with electric field gradients (6 atoms, 1,800 k-points): 31 s on 4 vCPUs (Intel Xeon).", "r²SCAN single point (6 atoms, 1,024 k-points): 10 s on 4 vCPUs (AMD EPYC).", "Together these used 7.8 vCPU-minutes."]}}